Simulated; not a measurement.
{"formula": "Mg8Au2Ge", "space_group": "Immm", "property": "orbital make-up of the electronic states", "method": {"name": "r²SCAN, with Löwdin's projections of the states", "program": "our DFT code", "known_error": "In our tests on 61 crystals, our DFT code and VASP agreed within 0.05 eV on a centre and 1 point on a share nine times in ten, but another choice of orbitals often changes a share by 10 to 60% of itself, and typically moves a centre by 0.1 eV, or by 0.3 for an early metal's d and 0.7 for a metal's p."}, "notes": ["Our DFT code projects the states on free atoms' orbitals, made orthogonal by Löwdin's method, and our own script averages over energy, so counts and shares are approximate.", "A shell's centre is the mean energy of the middle 80% of its filled states, over all its element's atoms, and its marks are the means around their 10% and 90% points. Its count includes its share of the bonds, so a formally empty shell has one too.", "Energies are from the Fermi level, and states are counted down to −12 eV, or −17 for Ge 4s and Ge 4p. A shell may have gaps between its marks, so its centre is a mean and needn't be a level. Weight in a distant band can pull a mark far out, and the centre too.", "Densities of states are of both spins, and are converged to about 5%, except beside narrow peaks and in dips. Those at the Fermi level are averaged over about 0.1 eV, so beside a steep edge they take in its tail.", "These states are calculated without spin–orbit coupling, which would split Au 5d."], "caution": "Some of these results are doubtful; see the notes after them.", "values": {"filled_shells": {"Au 5d": {"electrons_per_atom": 9.8, "centre_eV": -5.28, "lower_mark_eV": -5.6, "upper_mark_eV": -4.7}, "Ge 4s": {"electrons_per_atom": 1.8, "centre_eV": -8.65, "lower_mark_eV": -9.8, "upper_mark_eV": -3.6}, "Ge 4p": {"electrons_per_atom": 4.4, "centre_eV": -2.92, "lower_mark_eV": -5.2, "upper_mark_eV": -0.9}}, "states_at_the_fermi_level_per_eV_per_atom": 0.29, "mean_states_per_eV_per_atom_in_ranges_from_the_fermi_level": {"−1.5 to 0 eV": 0.31, "−0.3 to 0 eV": 0.28, "0 to 0.3 eV": 0.26, "0 to 1.5 eV": 0.25}, "shares_at_the_fermi_level_percent": {"Ge 4p": 14, "Au 5d": 2, "Ge 4s": 1, "the rest": 83}, "states_at_the_fermi_level_per_eV_per_atom_of_its_element": {"Au 5d": 0.026, "Ge 4s": 0.031, "Ge 4p": 0.45}}, "structure": {"cell": {"a": 4.631, "b": 6.646, "c": 13.918}, "sites": [["Mg", "4g", 0, 0.2821, 0], ["Mg", "4i", 0, 0, 0.1705], ["Mg", "8l", 0, 0.2323, 0.3441], ["Au", "4j", 0.5, 0, 0.3213], ["Ge", "2b", 0, 0.5, 0.5]], "relaxed_in": "r²SCAN", "starting_structure": "a calculated one from the Alexandria database"}, "ground_state": {"method": "r²SCAN", "program": "our DFT code", "energy_above_hull_meV_per_atom": 83, "magnetic_order": "none"}, "notes_on_the_results": {"notes": ["Within 1.5 eV of the Fermi level the density of states, per eV and atom and averaged over about 0.1 eV, is highest (0.35) at −0.65 eV. Within 1.5 eV of the Fermi level it is lowest (0.21) at +0.85 eV.", "The rest of the states lies in shells that aren't named, such as most elements' outer s, or in no orbital, as between the atoms. At the Fermi level it is so large that the named shells are a poor description. Most metals' empty p shells aren't projected on, so their neighbours' counts and shares take in part of that weight."]}, "run_times": {"this_property": ["Our DFT code, r²SCAN single point with density of states (11 atoms, 8×8×8 k-mesh, 15×15×15 k-mesh for the density of states): 35 s on 16 vCPUs (AMD EPYC)."]}}